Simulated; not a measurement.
{"material": "amorphous Zn₆₄Ga₃₆ oxide", "nominal_atomic_percent": {"Ga": 16.51, "O": 54.13, "Zn": 29.36}, "how_its_cells_were_made": "The learned potential PET-MAD-S 1.6 cooled 6 melts of about 97 atoms (starting temperature 2800 to 3200 K) at 62 to 71 K/ps, with its pressure corrected to DFT's, to 45% of their starting temperature, and then to 300 K in a few ps. VASP, in r²SCAN+rVV10 without spin, then relaxed each glass's atoms and volume at 0 K. Springs kept the hot anions from pairing. So fast a quench leaves more disorder than a real glass has, and the composition may really crystallise or unmix.", "cells": 6, "density": {"method": "The volume that VASP's r²SCAN+rVV10 gave after the learned potential's quench.", "known_error": "It was 4% from the measured density (root mean square) in 45 oxide glasses and dense films.", "g_per_cm3": 5.43}, "thermal_conductivity": {"method": "Calculated by the harmonic theory of Allen and Feldman, in r²SCAN+rVV10 without spin, by our plane-wave PAW DFT code. That relaxed each cell's atoms again at its volume, to 0.003 eV/Å, and found its force constants by perturbation theory, at 500 eV and Γ. They were interpolated to 4×4×4 wavevectors, with the long-ranged forces of the Born charges. A mode's diffusivity sums its couplings to the others by the heat flux, and we gave that sum's delta function a Gaussian's standard deviation of 0.97 to 1 meV, which is four spacings of the lower half of the modes. The modes have Bose–Einstein statistics, and the structure is frozen at every temperature. Anharmonicity, the long free paths of sound waves, any electrons' heat and a film's interfaces are left out.", "known_error": "It usually reads low, and it failed its check on films. For about 55 bulk oxide glasses at room temperature, it gave a median 0.8 of the measured value, and 0.65 to 1.1 for eight in ten. About a quarter of those were measured as diffusivities, which we multiplied by our own heat capacities. For 19 oxide and nitride films the median was 0.8 too, but that range was 0.5 to 1.6, and it predicted the changes between one laboratory's films no better than assuming none. In–Zn and In–Ga–Zn oxides read 0.45 to 0.75, and no oxide of Hf or Zr could be checked. Other temperatures are nearly unchecked, and the cold values can be much lower still, as Si₃N₄'s was at 100 K.", "numerical_tests": "In tests on three to fourteen oxide cells each, other k-points, a higher cutoff or HSE06 moved the value at 300 K by under 2%. Twice the atoms moved Al₂O₃'s by 2%, and SiO₂'s by −1 ± 8%. VASP's force constants, with our own sum, agreed within 3% in two cells.", "cautions": ["Some of these results are doubtful; see the notes after them."], "at_300_k_w_per_m_k": 0.808, "its_standard_error_over_the_cells": 0.01, "by_cell_at_300_k_w_per_m_k": {"1": 0.837, "2": 0.822, "3": 0.778, "4": 0.828, "5": 0.799, "6": 0.789}, "thermal_diffusivity_at_300_k_mm2_per_s": 0.301, "by_temperature_w_per_m_k": {"100 K": 0.484, "150 K": 0.619, "200 K": 0.708, "250 K": 0.767, "300 K": 0.808, "400 K": 0.858, "500 K": 0.885, "600 K": 0.901}, "notes_on_the_results": {"cautions": ["In cell 5, the Bragg reflections are near or over our limit for a glass, so there may be some crystalline order."]}}, "minimum_thermal_conductivity": {"method": "Cahill and Pohl's formula, for comparison, with the speeds of sound from Voigt's averages of VASP's r²SCAN+rVV10 elastic constants. For those a learned potential proposed how the ions follow a strain.", "known_error": "For about 75 oxides and nitrides, the value at 300 K was a median 1.0 times the measured one, and 0.7 to 1.6 for eight in ten. Such cells' Young's moduli average about a fifth under the measured ones, so the speeds are probably a tenth low.", "longitudinal_and_transverse_speeds_km_per_s": [5.21, 2.61], "at_300_k_w_per_m_k": 0.98, "at_high_temperature_w_per_m_k": 1.1}, "thermodynamics": {"method": "Our harmonic sums over the same r²SCAN+rVV10 modes of our DFT code, at constant volume.", "known_error": "They weren't checked against measurements. They leave out anharmonicity, expansion, the glass transition and the configurational entropy.", "heat_capacity_j_per_g_k": {"100 K": 0.229, "150 K": 0.326, "200 K": 0.4, "250 K": 0.455, "300 K": 0.495, "400 K": 0.545, "500 K": 0.573, "600 K": 0.59}, "vibrational_entropy_at_300_k_j_per_k_and_mole_of_atoms": 22.1, "zero_point_energy_mev_per_atom": 62.8}, "vibrations": {"method": "Our sums over the same harmonic r²SCAN+rVV10 modes and Allen–Feldman diffusivities of our DFT code, with the cells pooled. A participation ratio is 1 where all atoms share a mode's energy equally.", "known_error": "They weren't checked against measurements. In four cells of various glasses, VASP's wavenumbers agreed within about 5 cm⁻¹ (root mean square). So small a cell describes the lowest band poorly, and overstates a localised mode's participation ratio.", "columns": ["per cent of the modes", "their mean diffusivity in mm²/s", "per cent of the conductivity at 300 K", "their mean participation ratio at Γ", "per cent of the infrared intensity at Γ, by the Born charges of every cell"], "by_wavenumber_per_cm": {"0 to 50": [1.8, 0.866, 6.7, 0.18, 0.3], "50 to 100": [9.8, 0.445, 18.3, 0.31, 1.2], "100 to 150": [13.3, 0.399, 21.9, 0.36, 2.4], "150 to 200": [10.1, 0.368, 14.9, 0.4, 3.9], "200 to 250": [8.3, 0.311, 10.0, 0.4, 4.6], "250 to 300": [7.3, 0.228, 6.2, 0.38, 4.3], "300 to 350": [6.3, 0.169, 3.7, 0.3, 8.5], "350 to 400": [5.5, 0.173, 3.1, 0.22, 11.7], "400 to 450": [5.2, 0.193, 3.0, 0.22, 15.1], "450 to 500": [5.4, 0.198, 3.0, 0.21, 15.5], "500 to 550": [6.1, 0.194, 3.0, 0.22, 8.8], "550 to 600": [5.9, 0.177, 2.4, 0.2, 8.7], "600 to 650": [5.4, 0.168, 1.9, 0.18, 5.8], "650 to 700": [4.7, 0.134, 1.2, 0.15, 4.5], "700 to 750": [3.2, 0.087, 0.5, 0.08, 3.0], "750 to 800": [1.6, 0.031, 0.1, 0.03, 1.3], "800 to 850": [0.1, 0.011, 0.0, 0.03, 0.1], "850 to 900": [0.1, 0.009, 0.0, 0.01, 0.1]}}, "dielectric_response": {"method": "Perturbation theory in r²SCAN+rVV10 by our DFT code, on a shifted 2×2×2 mesh, with the ions' part from the harmonic modes at Γ. One soft mode can dominate that part in a cell, so these are medians over every cell.", "known_error": "These weren't themselves checked against measurements. In 356 oxide cells both constants were a median 2% above those of a method in VASP, whose static constant erred by about 25% against measured oxides. That one was 1.6 to 1.8 times too high for five of nine films with much La or Zr, and only 0.4 to 0.6 of the four highest measured constants, those of Nb₂O₅, SrTa₂O₆, LaLuO₃ and a bismuth borate.", "electronic_dielectric_constant": 3.92, "static_dielectric_constant": 13.5, "mean_born_charges_e": {"Ga": 2.89, "O": -2.02, "Zn": 2.1}}, "run_times": ["r²SCAN+rVV10 relaxation, perturbation theory with a field and Allen–Feldman sums in our DFT code, 6 runs (96 to 98 atoms): 501 to 645 s each on 16 vCPUs (AMD EPYC)."]}